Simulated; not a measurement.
{"formula": "CoV2O6", "space_group": "C2/m", "property": "electric field gradients and quadrupole couplings", "method": {"name": "r²SCAN+U (U = 2.3 eV on Co and 1 eV on V)", "program": "dft", "known_error": "In our tests on 74 crystals, none a known magnet or with a U, 83 quadrupole couplings lay typically 10% from the measured ones, but small ones can be far off, and in four salts with nearly degenerate d orbitals Fe's Mössbauer splittings were mostly 1.6 to 3 times too large."}, "notes": ["The gradients are for atoms at rest. Vzz is the tensor's principal value of largest size. A coupling is the size of eQVzz/h, for the isotope's tabulated quadrupole moment Q (Stone, IAEA, INDC(NDS)-0833, 2021). A site's number counts its element's sites in the structure's order.", "The gradients are those of the magnetic state, whose order, uneven filling of the orbitals or slight distortion can give a site a gradient or an asymmetry that the structure's symmetry forbids. Where it makes a site's atoms differ, the largest is given. An NQR line leaves out the hyperfine field of that order, which would split it.", "The remaining notes are on the crystal's structure and ground state.", "In our tests on oxides, the gap in r²SCAN with a U missed measured ones by 0.5 eV on average, and was about as often too wide as too narrow.", "r²SCAN+U can choose the wrong magnetic order, or give one to a crystal that really has none."], "caution": "The crystal's structure or ground state is in some doubt; see the notes after the results.", "structure": {"cell": {"a": 9.269, "b": 3.464, "c": 6.7, "beta": 110.84}, "sites": [["Co", "2a", 0, 0, 0], ["V", "4i", 0.1973, 0, 0.6609], ["O", "4i", 0.0408, 0, 0.7285], ["O", "4i", 0.3066, 0, 0.4343], ["O", "4i", 0.35, 0, 0.888]], "relaxed_in": "r²SCAN+U (U = 2.3 eV on Co and 1 eV on V)", "starting_structure": "a calculated one from the Materials Project"}, "values": {"sites": {"Co": {"Vzz_1e21_V_per_m2": 8.57, "asymmetry": 0.6, "isotope": "59Co", "quadrupole_coupling_size_MHz": 87.0, "highest_NQR_line_MHz": 17.9}, "V": {"Vzz_1e21_V_per_m2": 5.57, "asymmetry": 0.45, "Vzz_axis": "at 23° to its shortest bond (to O)", "isotope": "51V", "quadrupole_coupling_size_MHz": 7.01, "highest_NQR_line_MHz": 1.47}, "O1": {"Vzz_1e21_V_per_m2": -2.41, "asymmetry": 0.42, "isotope": "17O", "quadrupole_coupling_size_MHz": 1.49, "highest_NQR_line_MHz": 0.434}, "O2": {"Vzz_1e21_V_per_m2": 4.98, "asymmetry": 0.48, "isotope": "17O", "quadrupole_coupling_size_MHz": 3.08, "highest_NQR_line_MHz": 0.888}, "O3": {"Vzz_1e21_V_per_m2": -4.04, "asymmetry": 0.15, "isotope": "17O", "quadrupole_coupling_size_MHz": 2.5, "highest_NQR_line_MHz": 0.746}}}, "ground_state": {"method": "r²SCAN+U", "program": "dft", "energy_above_hull_meV_per_atom": 0, "magnetic_order": "antiferromagnetic", "kind_of_order_is_decided_in_this_method": false}, "notes_on_the_results": {"notes": ["By Löwdin's projections, V's d orbitals hold 3.19 electrons, and dxy + dx²−y² − (dxz + dyz)/2 − dz² is +0.04, with z along the axis of Vzz. These counts move charge from anions to cations, so they compare only between sites with like neighbours, and to about 0.03 electron. A positive imbalance makes Vzz more positive, but uneven p orbitals, which aren't counted, often outweigh it.", "The remaining notes are on the crystal's structure and ground state.", "The magnetic order is undecided, since the lowest states are too close to rank with confidence.", "The gap depends on the order: in r²SCAN+U and on the same k-points, another state, with a net moment of 3.0 μB per formula unit, has a gap that is 0.09 eV narrower.", "The electrons with a U may settle in several states, and this is the lowest that a search found in this cell."]}, "run_times": {"this_property": ["r²SCAN+U single point with electric field gradients (18 atoms, 242 k-points, spin-polarised): 31 s on 16 vCPUs (AMD EPYC).", "r²SCAN+U single point (18 atoms, 242 k-points, spin-polarised): 34 s on 16 vCPUs (AMD EPYC).", "Together these used 17 vCPU-minutes."]}}